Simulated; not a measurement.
{"material": "amorphous SiO₂/largely crystalline HfO₂ with an oxide layer of Sm, at 3.6×10¹⁴ cations/cm²", "family": "thinner and thicker dipole layers between amorphous silica and largely crystalline hafnia", "design": {"dopant": "Sm", "codopant": null, "share": 50, "cations": 4}, "added_cations_1e14_per_cm2": {"Sm": 3.63}, "method": "Learned potentials made this structure. NEP89 quenched the two films, and PET-MAD relaxed them, and then, with every mass set to 25 u, melted the middle of the stack at 5000 K, held it at 3200 K for 4.5 ps, cooled it to 1400 K in 9 ps and then to 100 K, and relaxed it. r²SCAN in our DFT code at 500 eV (PAW, Γ point, dipole correction) then relaxed it for up to 12 steps, towards 0.12 eV/Å. Atoms tagged 0 stayed where the potentials put them, and those tagged 2 moved as one body. The undoped stacks' and crystalline oxides' values were calculated beforehand in our DFT code, with the same PAW files. A threshold shift is the vacuum step of a blank, which is the same stack with a layer of HfO₂, less this stack's. The learned potential is poor for open 4f shells, so it melted Y in place of Sm, and only the DFT relaxation tells the two apart. There Sm is trivalent, with its 4f electrons held in the core, so their levels are left out of the gap. The blank's layer has as many cations as this one. What HSE06 adds to the blank is taken from a blank with eight. No cell was tested for whether bonds still join the silica to the hafnia.", "check_against_measurements": "At this dose the method failed its check. With La, Al and Y, mean shifts from the blank were 0.165 V off, where predicting no shift gives 0.166, though the three came out in the measured order. From the stack with no layer, which wasn't the check's zero, they were 0.05 V off. The measured values were interpolated or scaled from other doses, and the other elements and quantities are unchecked at this one. No measured shift was compared for Sm.", "limits": "There is no silicon channel, gate metal or fixed charge, and the layer was put at the interface by hand. The potentials have no explicit long-range electrostatics. PET-MAD's energies favour large dipoles more than r²SCAN's do, so it probably exaggerates differences between layers. The slab's free faces can set its gap. The melt's height is fixed by an assumed volume for each oxide, which the added thickness mostly repeats.", "note": "This is one small glass. Its step scatters from glass to glass by 0.6 to 1.2 V, depending on the layer, so only the mean of many is a prediction. A state's shares are as our DFT code divides it among the atoms, and another division would give other shares.", "caution": "Some of these results are doubtful; see the notes after them.", "zero_of_the_shifts": "The blank only adds HfO₂ to HfO₂, which should shift nothing, yet its vacuum step lies 0.21 ± 0.05 V from that of the stack with no layer, for an unknown cause. So the zero of these shifts is unsure by about that much, and those from the blank were mostly more negative than the measured ones.", "threshold_shift_of_all_cells_V": {"mean": -0.344, "standard_error": 0.074, "cells": 128, "mean_from_the_stack_with_no_layer": -0.13}, "r2SCAN": {"vacuum_step_hafnia_less_silica_eV": -0.791, "slab_gap_eV": 3.814, "highest_filled_state_shares": {"O": 0.95, "Si": 0.0, "Hf": 0.05, "Sm": 0.0}, "lowest_empty_state_shares": {"O": 0.44, "Si": 0.01, "Hf": 0.52, "Sm": 0.03}, "threshold_shift_V": -1.084, "largest_force_left_eV_per_angstrom": 0.083, "dopants": {"Sm": {"effective_coordination_number": 4.89, "oxygen_bond_angstrom": 2.289, "share_of_its_oxygens_on_Si": 0.56, "share_of_its_oxygens_on_Hf": 0.56}}, "Si_O_Si_bridges": 42, "oxygens_on_one_Si": 12, "O_O_bonds": 0}, "structure_from_the_learned_potentials": {"cell_angstrom": [10.5, 10.5, 28.0], "elements": "O Si Si Si O O O Si O O O Si Si O Si O Si Si Si O Si O O Si O O O Si Si O O O O O Si O O Si O O Si O O O O Si O O Si O O O O Si O Si O O O Si Si O O Si O O O O O O O O Hf O O Hf O O O O Hf O O Hf Hf O Hf O O O Hf O Hf O O O O O Hf O Hf O O O Hf O O Hf O O Hf Hf O O Hf O O O O Hf Hf O O O O Hf O Hf O O Hf O O O Hf O O O Hf O Hf O O Hf Sm O O O O O Sm O Sm Sm", "tags": "1110001111100100011011100101100111000101100000110010101100000111001000012121221112122112221111122121211122121111212222112211112222121122222211211111111111", "positions_angstrom": [[4.676, 2.892, 12.245], [4.523, 2.418, 10.72], [6.56, 7.158, 9.123], [1.159, 3.825, 5.949], [6.919, 7.622, 5.965], [6.469, 1.469, 6.186], [10.261, 4.072, 9.883], [9.41, 3.216, 10.972], [9.604, 8.907, 11.459], [7.205, 10.244, 10.677], [5.245, 1.407, 15.606], [8.874, 3.632, 6.274], [10.361, 4.846, 8.45], [6.16, 3.715, 14.2], [3.841, 4.795, 5.753], [1.033, 4.197, 7.536], [7.846, 0.888, 6.863], [7.36, 1.133, 9.919], [2.458, 0.367, 9.422], [4.77, 3.497, 5.354], [7.472, 5.51, 11.465], [8.683, 1.916, 10.389], [9.112, 8.293, 14.094], [8.081, 8.376, 6.848], [1.217, 0.791, 8.185], [8.222, 4.103, 11.576], [1.856, 8.238, 7.366], [4.479, 1.46, 17.002], [0.394, 8.89, 10.417], [8.982, 2.022, 6.568], [10.392, 9.069, 8.818], [6.885, 3.522, 16.977], [5.761, 7.995, 10.261], [7.082, 8.644, 12.543], [2.26, 1.358, 7.083], [3.602, 4.779, 7.352], [3.718, 9.927, 8.576], [10.131, 2.147, 13.724], [2.317, 4.683, 5.16], [6.016, 5.307, 12.119], [5.147, 4.266, 13.065], [7.567, 8.204, 8.408], [1.594, 2.268, 5.934], [10.159, 4.002, 5.323], [4.715, 6.122, 5.431], [6.066, 3.047, 6.237], [4.84, 9.832, 11.844], [3.327, 1.353, 10.394], [0.318, 7.854, 7.842], [0.245, 6.421, 8.616], [1.415, 7.779, 10.923], [8.157, 9.908, 6.307], [5.965, 1.92, 10.161], [4.162, 3.597, 8.294], [10.315, 2.68, 12.215], [6.181, 9.183, 11.276], [7.372, 3.883, 5.712], [3.384, 2.216, 7.895], [7.768, 0.681, 8.449], [3.17, 9.232, 7.2], [5.41, 7.195, 6.441], [4.118, 3.774, 9.877], [7.312, 5.958, 9.904], [8.636, 8.125, 12.522], [5.585, 6.609, 7.956], [2.811, 0.039, 6.306], [1.48, 10.195, 10.562], [9.612, 7.793, 6.721], [8.996, 4.578, 7.597], [4.389, 8.449, 6.509], [5.712, 3.369, 7.809], [3.756, 5.916, 16.816], [4.225, 0.025, 22.411], [1.559, 7.97, 14.014], [5.697, 0.026, 21.026], [3.35, 10.235, 18.828], [2.932, 8.782, 22.783], [8.217, 7.024, 20.832], [9.483, 10.022, 18.605], [4.333, 2.994, 17.537], [0.223, 3.854, 15.993], [8.22, 3.525, 20.833], [6.88, 8.764, 19.191], [4.225, 3.525, 22.414], [6.809, 5.278, 21.318], [0.441, 5.532, 15.029], [0.191, 7.441, 15.244], [5.692, 7.026, 21.024], [0.126, 1.775, 22.834], [0.125, 8.776, 22.836], [7.118, 2.398, 15.276], [9.429, 7.129, 17.413], [8.06, 3.551, 18.673], [5.148, 0.555, 18.184], [7.573, 9.048, 16.723], [2.972, 0.026, 20.825], [5.373, 8.774, 22.839], [4.111, 8.472, 18.502], [9.477, 3.525, 22.414], [4.298, 8.221, 14.01], [1.558, 5.28, 21.312], [0.017, 9.469, 16.11], [0.974, 2.474, 14.621], [1.588, 7.473, 16.844], [1.562, 1.777, 21.311], [0.441, 7.029, 21.021], [1.663, 5.323, 19.181], [6.812, 1.775, 21.319], [7.235, 1.827, 19.206], [7.217, 0.57, 14.209], [7.508, 7.301, 17.973], [0.129, 8.626, 17.975], [5.697, 3.526, 21.027], [9.645, 3.744, 17.639], [1.561, 8.778, 21.31], [0.446, 0.027, 21.02], [0.123, 5.277, 22.837], [5.37, 5.277, 22.84], [3.889, 5.025, 13.654], [2.694, 3.591, 18.717], [9.475, 7.026, 22.414], [8.223, 0.019, 20.833], [7.049, 5.307, 18.966], [9.032, 2.976, 14.625], [4.252, 5.18, 19.078], [7.609, 10.498, 18.428], [2.97, 3.528, 20.83], [9.48, 0.023, 22.413], [8.183, 5.278, 22.787], [8.186, 1.778, 22.788], [8.563, 10.091, 15.301], [2.93, 5.282, 22.783], [1.707, 8.839, 19.168], [8.171, 1.074, 16.639], [6.81, 8.776, 21.317], [2.965, 7.035, 20.828], [0.444, 3.528, 21.021], [2.933, 1.779, 22.782], [4.222, 7.028, 22.412], [5.373, 1.775, 22.84], [2.989, 6.815, 18.518], [2.162, 1.698, 19.192], [8.183, 8.775, 22.79], [5.399, 4.92, 17.479], [5.093, 10.194, 14.024], [2.941, 0.091, 13.653], [8.502, 6.553, 12.179], [10.016, 0.552, 13.994], [6.348, 6.476, 16.698], [1.829, 3.597, 16.941], [3.253, 6.612, 14.866], [3.052, 0.593, 16.859], [2.797, 8.836, 12.323], [1.587, 0.389, 15.14]]}, "structure_after_r2SCAN": {"cell_angstrom": [10.5, 10.5, 28.0], "elements": "O Si Si Si O O O Si O O O Si Si O Si O Si Si Si O Si O O Si O O O Si Si O O O O O Si O O Si O O Si O O O O Si O O Si O O O O Si O Si O O O Si Si O O Si O O O O O O O O Hf O O Hf O O O O Hf O O Hf Hf O Hf O O O Hf O Hf O O O O O Hf O Hf O O O Hf O O Hf O O Hf Hf O O Hf O O O O Hf Hf O O O O Hf O Hf O O Hf O O O Hf O O O Hf O Hf O O Hf Sm O O O O O Sm O Sm Sm", "tags": "1110001111100100011011100101100111000101100000110010101100000111001000012121221112122112221111122121211122121111212222112211112222121122222211211111111111", "positions_angstrom": [[4.762, 2.827, 12.221], [4.516, 2.378, 10.706], [6.562, 7.166, 9.129], [1.159, 3.825, 5.949], [6.919, 7.622, 5.965], [6.469, 1.469, 6.186], [10.269, 4.081, 9.878], [9.403, 3.262, 10.979], [9.581, 8.938, 11.488], [7.271, 10.25, 10.674], [5.378, 1.525, 15.664], [8.874, 3.632, 6.274], [10.361, 4.846, 8.45], [6.205, 3.809, 14.168], [3.841, 4.795, 5.753], [1.033, 4.197, 7.536], [7.846, 0.888, 6.863], [7.358, 1.143, 9.91], [2.436, 0.357, 9.418], [4.77, 3.497, 5.354], [7.454, 5.552, 11.471], [8.626, 1.995, 10.39], [9.101, 8.39, 14.142], [8.081, 8.376, 6.848], [1.217, 0.791, 8.185], [8.27, 4.187, 11.619], [1.856, 8.238, 7.366], [4.6, 1.642, 17.048], [0.357, 8.887, 10.427], [8.982, 2.022, 6.568], [10.392, 9.069, 8.818], [6.979, 3.714, 16.973], [5.804, 8.015, 10.294], [7.068, 8.756, 12.613], [2.26, 1.358, 7.083], [3.602, 4.779, 7.352], [3.718, 9.927, 8.576], [10.202, 2.271, 13.732], [2.317, 4.683, 5.16], [5.971, 5.295, 12.041], [5.157, 4.233, 13.011], [7.567, 8.204, 8.408], [1.594, 2.268, 5.934], [10.159, 4.002, 5.323], [4.715, 6.122, 5.431], [6.066, 3.047, 6.237], [4.898, 9.915, 11.854], [3.288, 1.339, 10.403], [0.318, 7.854, 7.842], [0.245, 6.421, 8.616], [1.348, 7.753, 10.919], [8.157, 9.908, 6.307], [5.92, 1.852, 10.091], [4.162, 3.597, 8.294], [10.334, 2.718, 12.192], [6.212, 9.236, 11.284], [7.372, 3.883, 5.712], [3.384, 2.216, 7.895], [7.768, 0.681, 8.449], [3.17, 9.232, 7.2], [5.41, 7.195, 6.441], [4.111, 3.746, 9.879], [7.338, 5.975, 9.898], [8.615, 8.197, 12.582], [5.585, 6.609, 7.956], [2.811, 0.039, 6.306], [1.447, 10.188, 10.544], [9.612, 7.793, 6.721], [8.996, 4.578, 7.597], [4.389, 8.449, 6.509], [5.712, 3.369, 7.809], [3.813, 6.066, 16.826], [4.314, 0.254, 22.419], [1.514, 8.233, 14.109], [5.786, 0.255, 21.034], [3.457, 10.418, 18.86], [3.021, 9.011, 22.791], [8.306, 7.253, 20.84], [9.52, 10.164, 18.602], [4.419, 3.183, 17.548], [0.316, 4.001, 15.973], [8.31, 3.754, 20.841], [6.943, 8.986, 19.204], [4.314, 3.754, 22.422], [6.898, 5.507, 21.326], [0.619, 5.712, 15.059], [0.177, 7.607, 15.324], [5.781, 7.255, 21.032], [0.215, 2.004, 22.842], [0.214, 9.005, 22.844], [7.194, 2.557, 15.284], [9.434, 7.301, 17.394], [8.161, 3.784, 18.671], [5.277, 0.759, 18.241], [7.532, 9.252, 16.7], [3.061, 0.255, 20.833], [5.462, 9.003, 22.847], [4.204, 8.666, 18.475], [9.566, 3.754, 22.422], [4.286, 8.078, 13.912], [1.648, 5.509, 21.32], [0.032, 9.592, 16.19], [1.062, 2.628, 14.579], [1.611, 7.639, 16.922], [1.651, 2.006, 21.319], [0.53, 7.258, 21.029], [1.741, 5.532, 19.177], [6.901, 2.004, 21.327], [7.352, 2.061, 19.21], [7.339, 0.739, 14.22], [7.523, 7.525, 17.954], [0.176, 8.748, 18.063], [5.786, 3.755, 21.035], [9.738, 3.917, 17.617], [1.65, 9.007, 21.318], [0.535, 0.256, 21.028], [0.213, 5.506, 22.845], [5.459, 5.506, 22.848], [3.834, 4.9, 13.561], [2.767, 3.799, 18.709], [9.564, 7.255, 22.422], [8.312, 0.248, 20.841], [7.125, 5.529, 18.963], [9.118, 3.135, 14.618], [4.343, 5.401, 19.089], [7.654, 10.719, 18.445], [3.059, 3.757, 20.838], [9.569, 0.252, 22.421], [8.272, 5.507, 22.795], [8.275, 2.007, 22.796], [8.642, 10.267, 15.35], [3.019, 5.511, 22.791], [1.8, 9.068, 19.178], [8.285, 1.257, 16.658], [6.9, 9.005, 21.325], [3.054, 7.264, 20.836], [0.534, 3.757, 21.029], [3.022, 2.007, 22.79], [4.311, 7.256, 22.42], [5.463, 2.004, 22.848], [3.072, 7.017, 18.515], [2.231, 1.933, 19.208], [8.272, 9.004, 22.798], [5.485, 5.107, 17.495], [5.25, 10.076, 14.143], [3.135, 0.137, 13.713], [8.402, 6.637, 12.231], [10.086, 0.682, 14.032], [6.395, 6.661, 16.68], [1.92, 3.74, 16.907], [3.099, 6.481, 14.816], [3.182, 0.773, 16.921], [2.843, 8.853, 12.308], [1.692, 0.471, 15.18]]}, "notes_on_the_results": {"known_limit": "Where our DFT code holds a lanthanide's 4f shell in the core, it uses pslibrary's PAW files with an added f projector. That projector was set by agreement with VASP, so a repeat in VASP isn't wholly independent. "}, "run_times": ["melt and quench of 2 cells with the learned potential PET-MAD, 64 runs (154 atoms): 2,962 to 6,970 s each on 4 vCPUs (AMD EPYC).", "r²SCAN relaxation in our DFT code, 128 runs (154 atoms): 125 to 928 s each on 16 vCPUs (AMD EPYC, Intel Xeon).", "HSE06 single point in our DFT code, 4 runs (154 atoms): 391 to 704 s each on 16 vCPUs (AMD EPYC, Intel Xeon)."]}